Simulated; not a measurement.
{"formula": "Na2ZnCl2F2", "space_group": "C2/m", "property": "refractive index and optical absorption", "method": {"name": "r²SCAN by independent particles, moved to HSE06's gap, without excitons, local fields, phonons or spin–orbit coupling", "program": "dft", "known_error": "In our tests on 54 crystals with direct gaps over 1.2 eV, it missed the refractive index measured below the gap by 3% on average, while Abbe numbers were about a quarter too high, and absorption near the edge was often only half the measured."}, "notes": ["The onsets rest on HSE06's gap, which is too narrow in such halides, and leave out excitons, which lower a real edge and so take back part of that error. In our tests on five, that gap lay from 1.5 eV under the measured edge of absorption to 0.3 above it.", "The remaining notes are on the crystal's structure and ground state.", "The gap of a halide in r²SCAN is typically 25 to 35% too narrow, by our tests."], "structure": {"cell": {"a": 11.881, "b": 3.638, "c": 6.473, "beta": 121.23}, "sites": [["Na", "4i", 0.2068, 0, 0.6701], ["Zn", "2a", 0, 0, 0], ["Cl", "4i", 0.4244, 0, 0.1721], ["F", "4i", 0.1716, 0, 0.2926]], "relaxed_in": "r²SCAN", "starting_structure": "a calculated one from the Alexandria database"}, "values": {"refractive_index_at_long_wavelengths": 1.6, "electronic_permittivity": 2.56, "refractive_index_at_589_nm": 1.62, "refractive_index_at_589_nm_by_polarisation": {"at 57° from a": 1.57, "at 26° from c": 1.63, "along b": 1.65}, "birefringence_at_long_wavelengths": 0.069, "birefringence_at_589_nm": 0.075, "abbe_number": 51, "onset_of_direct_absorption_at_1_per_μm_eV": 6.54, "onset_above_band_gap_eV": 0.6, "onset_of_direct_absorption_at_10_per_μm_eV": 6.93, "direct_absorption_at_589_nm_per_μm": 0, "efficiency_of_an_ideal_solar_cell_0.5_μm_thick_by_direct_absorption_percent": 0.0}, "ground_state": {"method": "r²SCAN", "program": "dft", "energy_above_hull_meV_per_atom": 25, "magnetic_order": "none"}, "notes_on_the_results": {"notes": ["Every transition is moved up by 0.84 eV, which makes the least direct gap 6.05 eV, as in HSE06. The band gap in HSE06 is 5.94 eV, and without phonons nothing is absorbed between the two.", "The transition across r²SCAN's least direct gap, at Γ, is forbidden or nearly so: its Kane energy 2|p|²/m is under 0.01 eV. The first transition at that point whose mean Kane energy is 1 eV or more lies 0.46 eV higher.", "Direct absorption that is under 1 per μm, but can still matter in a thick piece, begins at the least direct gap of 6.05 eV.", "Some polarisation reaches 1 per μm at 6.51 eV, and at 6.66 eV all of them do, a spread of 0.15 eV. The first polarisation lies at 59° from a and the last at 25° from a, 85° apart.", "Up to 13 eV, the mean ε₂, smoothed by 0.1 eV, has peaks of 1.5 at 8.0 eV, 3.5 at 9.0 eV, 4.4 at 10.4 eV and 4.1 at 12.0 eV."]}, "run_times": {"this_property": ["HSE06 single point with band energies (7 atoms, 45 k-points, bands at 7 k-points): 10 s on 16 vCPUs (Intel Xeon).", "r²SCAN single point with independent-particle optics (7 atoms, 135 k-points, 54 bands, k·p interpolation between the k-points): 49 s on 4 vCPUs (Intel Xeon).", "r²SCAN single point with independent-particle optics (7 atoms, 135 k-points, 1 k-point for the optics, 16 empty bands): 18 s on 4 vCPUs (Intel Xeon).", "Together these used 7.1 vCPU-minutes."]}}